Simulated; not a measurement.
{"fragment": "PF3", "formula": "PF3", "face": "RuAl(100)", "about": "Part of a network of reactions for the thermal atomic layer deposition of RuAl on itself. The slab was cut from the crystal at rev-vdW-DF2's lattice (a = 2.993 Å), and is 8.8 Å thick, with its lowest 57% of atoms held and Al outermost. In rev-vdW-DF2 it had the lowest surface energy of 8 endings of 5 low-index faces that aren't polar, each in its smallest cell, at chemical potentials midway between those of the film's equilibria with its two neighbouring solids. In rev-vdW-DF2's tests of this slab with Cl, CO and an adatom, a finer k-mesh than the energies' moved an energy of adsorption by up to 0.02 eV (0.9%), a wider cell (where the site was the same) by 0.02 eV (0.9%), and more held layers by 0.02 eV (1.2%), where the percentages are of those energies' mean size.", "method": "Plane-wave PAW DFT. rev-vdW-DF2 made the structures and vibrations, from starts that learned potentials proposed, and r²SCAN+rVV10, optB88-vdW and RPBE are single points on those structures. optB88-vdW is close kin to rev-vdW-DF2, so their agreement shows little, and RPBE has no dispersion, so it binds large fragments too weakly. A star marks what is adsorbed. Each fragment is alone in its cell on a clean face, where a film that grows is crowded and rough. Energies are electronic, with no zero-point energy unless they say so. The slab is Al48Ru36, with its lowest 48 atoms held, in a cell of 1.07 nm² by 25 Å, with a dipole correction. Its k-mesh is 2×2 shifted for structures and 3×3 for energies, which are extrapolated from a Gaussian smearing of 0.2 eV. Each energy had a search for lower electronic states. rev-vdW-DF2's also tested for a magnet, and the other methods have spin only where it found one. Free molecules and solids were relaxed in rev-vdW-DF2 too, in cells and meshes of their own, and each method has one cutoff for them and the slab. Atoms count as bonded within 1.22 times the sum of their covalent radii plus 0.1 Å, and hollows of different stacking aren't told apart. Wavenumbers are with the slab held still, so by the reduced mass the stretch of a bond to one of its atoms is too low, by up to about half where that atom is much the lighter.", "search": "The learned potential PET-MAD relaxed 112 starts, which were made by docking it at random sites. It then tried 64 changes to the lowest. Another learned potential relaxed 144 more starts. DFT relaxed 3 of the proposed structures.", "known_errors": ["Against 9 binding energies of H, O and small molecules on Ru, Rh and Ir, derived from measurements, the mean absolute error was 0.33 eV (29% of the mean size) in rev-vdW-DF2, 0.49 (43%) in r²SCAN+rVV10, 0.33 (29%) in optB88-vdW and 0.29 (25%) in RPBE. In rev-vdW-DF2, all of them were too strong. RPBE's error is mostly that of NH₃ and two alkanes, which it binds too weakly or not at all. In rev-vdW-DF2, 7 differences between them of over 0.2 eV (0.61 on average) were 25% off, and 100% had the right sign. So rev-vdW-DF2 missed our pass mark (0.2 eV and 25%, with differences under 50% off and 85% right in sign). Trends between faces are barely tested. No measured case had a halogen, a precursor or a large ligand, or was on Mo or a compound.", "A random 75 early fragments were searched again, about three times as hard and from another seed. In rev-vdW-DF2 that found a state over 0.1 eV lower (3% of a mean formation energy) in 6 of them, by at most 0.8 eV. The larger ones among them had had about 50 to 65 starts on PET-MAD, where later ones have 112."], "first_starts_that_became_something_else_on_PET-MAD": {"PF2* + F*": 30, "PF* + 2 F*": 15, "3 F* + P*": 13}, "in_rev-vdW-DF2": {"bonded": "P to 4 Al; F to 1 Al (×2)", "bonds_to_the_slab_Å": {"P2–Al(s)": [2.71, 2.71, 2.9, 2.9], "F3–Al(s)": [1.79], "F4–Al(s)": [1.8]}, "own_bonds_Å": {"F1–P2": 1.63, "P2–F3": 2.1, "P2–F4": 2.08}, "bader_charge_e": -1.85, "bader_charges_e": {"F1": -0.78, "P2": 0.63, "F3": -0.85, "F4": -0.85}, "work_function_eV": {"clean": 3.36, "with_it": 4.4}, "largest_move_of_a_slab_atom_Å": 0.2, "wavenumbers_cm-1": "36 74 128 141 158 166 230 253 289 428 451 690", "poses_and_their_eV_above_it_on_the_structures_mesh": [["P to 4 Al; F to 1 Al (×2)", 0.0], ["P to 1 Al", 1.21]], "structure_Å": "F1 0.00 0.00 3.63; P2 0.00 0.01 2.00; F3 -0.42 2.07 1.88; F4 0.40 -2.03 1.88; Al(s) -1.96 -0.38 0.16; Al(s) -0.44 2.15 0.09; Al(s) 1.95 0.41 0.16; Al(s) 0.42 -2.12 0.09"}, "doubts": ["Some of these results are doubtful; see the notes after them."], "notes_on_the_results": {"doubts": ["In DFT 1 of its 3 starts didn't stay whole, and the lowest of those became 3 F* + P*, so this minimum may be a high and short-lived one, whose energy is no guide to how strongly the face binds it."]}, "run_times": ["a search for a fragment's poses with the learned potential PET-MAD (88 atoms): 361 s on 16 vCPUs (AMD EPYC).", "relaxations with a learned potential, and not DFT (88 atoms): 20 s on one shared H100.", "rev-vdW-DF2 relaxation of a slab, 4 runs (84 to 88 atoms): 28 to 176 s each on 16 vCPUs (AMD EPYC, Intel Xeon).", "rev-vdW-DF2 single point on a slab, with a search for lower electronic states, 3 runs (84 to 88 atoms): 19 to 326 s each on 16 vCPUs (AMD EPYC, Intel Xeon).", "r²SCAN+rVV10 single point on a slab, with a search for lower electronic states, 2 runs (84 to 88 atoms): 89 to 124 s each on 16 vCPUs (AMD EPYC).", "optB88-vdW single point on a slab, with a search for lower electronic states, 2 runs (84 to 88 atoms): 42 to 127 s each on 16 vCPUs (AMD EPYC, Intel Xeon).", "RPBE single point on a slab, with a search for lower electronic states, 2 runs (84 to 88 atoms): 21 to 41 s each on 16 vCPUs (AMD EPYC).", "rev-vdW-DF2 force constants of an adsorbate by finite differences in the DFT code (88 atoms): 328 s on 16 vCPUs (AMD EPYC)."]}